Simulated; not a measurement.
{"formula": "RhPt6Au", "space_group": "P4/mmm", "property": "Bader charges", "method": {"name": "r²SCAN, with Bader's analysis of the density", "program": "our DFT code", "known_error": "In our tests on over 100 crystals, our DFT code's and VASP's mean charges of an element differed by 0.01 e in the median, and by about 0.3 e at most, in perchlorates, where our DFT code's match a calculation with all the electrons."}, "notes": ["A Bader charge is not an oxidation state: in a salt it's usually smaller, and in an alloy it also counts how the atoms share the space.", "Our own script averages the atoms' charges, and gives any maximum of the density on a bond between two like atoms of a non-metal or metalloid to those atoms.", "Electrons between the atoms, as in an electride, count as an atom's unless the density has a maximum there.", "The values leave out spin–orbit coupling.", "The remaining notes are on the crystal's structure and ground state.", "The magnetic orders were compared without spin–orbit coupling, which is strong on Rh, and can change which is lowest.", "r²SCAN can give a metal moments that are too large, or that the real one lacks, and can choose the wrong order."], "structure": {"cell": {"a": 3.953, "c": 7.9}, "sites": [["Rh", "1a", 0, 0, 0], ["Pt", "1c", 0.5, 0.5, 0], ["Pt", "1d", 0.5, 0.5, 0.5], ["Pt", "4i", 0, 0.5, 0.2428], ["Au", "1b", 0, 0, 0.5]], "relaxed_in": "r²SCAN", "starting_structure": "a calculated one from the Alexandria database"}, "values": {"mean_charges_e": {"Rh": 0.36, "Pt": -0.07, "Au": 0.03}, "mean_basin_volumes_Å3": {"Rh": 13.3, "Pt": 15.8, "Au": 15.6}}, "ground_state": {"method": "r²SCAN", "program": "our DFT code", "energy_above_hull_meV_per_atom": 25, "magnetic_order": "ferromagnetic"}, "run_times": {"this_property": ["Our DFT code, r²SCAN single point with Bader charges (8 atoms, 784 k-points, spin-polarised): 60 s on 4 vCPUs (AMD EPYC)."]}}